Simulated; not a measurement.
{"formula": "PuOCl", "space_group": "P4/nmm", "property": "magnetic ground state among collinear orders", "method": {"name": "r²SCAN+U (U = 1 eV on Pu)", "program": "dft", "known_error": "Our tests don't give its error for the magnetic order of a compound of Np or Pu, and it can choose the wrong order, or give one to a crystal that really has none."}, "notes": ["The moments are spins alone, and a site's is that within a sphere whose radius is about 0.4 of its atom's shortest bond.", "The values with spin–orbit coupling rest on a further run, with no atom moved and the spins started along c. All the others leave it out.", "The moments on plutonium are the spins alone, without the orbital moment, which opposes the spin and is usually as large or larger. The real moments on plutonium, and their order, may be quite different, or they may vanish. With five 5f electrons plutonium's real moment is about 1 μB at most, and with six it is zero, so a larger spin here doesn't mean a larger real moment.", "With spin–orbit coupling a gap in r²SCAN+U is usually too narrow, so it needn't be nearer the real one than the gap without."], "caution": "Some of these results are doubtful; see the notes after them.", "structure": {"origin_choice": 2, "cell": {"a": 4.018, "c": 6.877}, "sites": [["Pu", "2c", 0.25, 0.25, 0.1765], ["O", "2a", 0.75, 0.25, 0], ["Cl", "2c", 0.25, 0.25, 0.6306]], "relaxed_in": "r²SCAN+U (U = 1 eV on Pu)", "starting_structure": "a measured one from the Crystallography Open Database"}, "values": {"magnetic_order": "ferromagnetic", "kind_of_order_is_decided_in_this_method": true, "net_moment_μB_per_formula_unit": 5.0, "magnetisation_T": 1.05, "site_moments_μB": {"Pu": 4.4, "O": -0.04}, "with_spin_orbit": {"sizes_of_spin_moments_μB": {"Pu": 4.24}, "net_spin_moment_μB_per_formula_unit": 4.85}, "without_it_on_the_same_k_points": {"sizes_of_spin_moments_μB": {"Pu": 4.4}, "net_spin_moment_μB_per_formula_unit": 5.0}, "list_of_orders": [{"order": "parallel spins", "energy_meV_per_magnetic_atom": 0}, {"order": "spins opposed in none of the Pu–Pu pairs at 3.74 Å, all at 5.28 Å and all at 6.88 Å", "energy_meV_per_magnetic_atom": 1.6}, {"order": "spins opposed in all of the Pu–Pu pairs at 3.74 Å, none at 5.28 Å and all at 6.88 Å", "energy_meV_per_magnetic_atom": 2.7}, {"order": "spins opposed in half of the Pu–Pu pairs at 3.74 Å, half at 5.28 Å and none at 6.88 Å", "energy_meV_per_magnetic_atom": 3.4}]}, "ground_state": {"method": "r²SCAN+U", "program": "dft", "energy_above_hull_meV_per_atom": 0}, "notes_on_the_results": {"notes": ["By their coarse meshes of k-points, the list's energies can be several meV off.", "This is the lowest state found from ten collinear starts. The list's distances and energies, per Pu, are from rougher runs with fewer k-points, on the structure relaxed from parallel spins. With the full k-points, and relaxed only where that promised a gain, the best other state lies 1.6 meV per Pu higher. The list leaves out further states, from +3.8 up.", "An order of the f orbitals shifts atoms by up to 0.03 Å, which is averaged out in the structure that is given. Before that averaging, Pu has 4 O (1 at 2.32, 2 at 2.35 and 1 at 2.37 Å).", "The electrons with a U may settle in several states, and this is the lowest that a search found in this cell. The orbitals with a U have less symmetry than the starting structure, and the atoms were free to follow."]}}